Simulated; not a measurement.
{"formula": "Rb2YPuTe4", "space_group": "P2/m", "property": "magnetic ground state among collinear orders", "method": {"name": "r²SCAN+rVV10", "program": "dft", "known_error": "On compounds of Ce, Yb and the actinides in our tests, it told rightly whether a magnet has a net moment or is an antiferromagnet in 29 of 41, and gave moments to 30 of 43 that have no magnetic order."}, "notes": ["The moments are spins alone, and a site's is that within a sphere whose radius is about 0.4 of its atom's shortest bond.", "The values with spin–orbit coupling rest on a further run, with no atom moved and the spins started along c. All the others leave it out. A small change in an actinide's spin doesn't show that the coupling matters little.", "A partly filled 5f shell has several states in r²SCAN, and a calculation can end in one that is up to 0.1 eV per atom above the lowest, with another gap and another ranking of the magnetic orders.", "The moments on plutonium are the spins alone, without the orbital moment, which opposes the spin and is usually as large or larger. The real moments on plutonium, and their order, may be quite different, or they may vanish. With five 5f electrons plutonium's real moment is about 1 μB at most, and with six it is zero, so a larger spin here doesn't mean a larger real moment.", "With moments on an open 5f shell, the gap in r²SCAN+rVV10 was typically one to two thirds of HSE06's in our tests, both without spin–orbit coupling, which may narrow them."], "caution": "Some of these results are doubtful; see the notes after them.", "structure": {"cell": {"a": 7.855, "b": 4.571, "c": 8.804, "beta": 107.46}, "sites": [["Rb", "1a", 0, 0, 0], ["Rb", "1e", 0.5, 0.5, 0], ["Y", "1f", 0, 0.5, 0.5], ["Pu", "1g", 0.5, 0, 0.5], ["Te", "2m", 0.2299, 0, 0.7024], ["Te", "2n", 0.2611, 0.5, 0.2965]], "relaxed_in": "r²SCAN+rVV10", "starting_structure": "a calculated one from the Alexandria database"}, "values": {"magnetic_order": "antiferromagnetic", "kind_of_order_is_decided_in_this_method": true, "net_moment_μB_per_formula_unit": 0.0, "site_moments_μB": {"Pu": [4.96, -4.96]}, "with_spin_orbit": {"sizes_of_spin_moments_μB": {"Pu": 4.79}}, "without_it_on_the_same_k_points": {"sizes_of_spin_moments_μB": {"Pu": 4.96}}, "list_of_orders": [{"order": "the ground state's order (spins opposed in all of the Pu–Pu pairs at 4.57 Å, none at 7.85 Å and none at 8.80 Å)", "energy_meV_per_magnetic_atom": -2.1}, {"order": "spins opposed in all of the Pu–Pu pairs at 4.57 Å, none at 7.85 Å and all at 8.80 Å", "energy_meV_per_magnetic_atom": -1.8}, {"order": "spins opposed in all of the Pu–Pu pairs at 4.57 Å, all at 7.85 Å and all at 8.80 Å", "energy_meV_per_magnetic_atom": -1.7}, {"order": "spins opposed in all of the Pu–Pu pairs at 4.57 Å, all at 7.85 Å and none at 8.80 Å", "energy_meV_per_magnetic_atom": -1.7}, {"order": "parallel spins", "energy_meV_per_magnetic_atom": 0}]}, "ground_state": {"method": "r²SCAN+rVV10", "program": "dft", "energy_above_hull_meV_per_atom": 0}, "notes_on_the_results": {"notes": ["By their coarse meshes of k-points, the list's energies can be several meV off.", "Spins are opposed in all of the Pu–Pu pairs at 4.57 Å. The spins form alternating (010) layers, 4.6 Å apart.", "This is the lowest state found from eight collinear starts. The list's distances and energies, per Pu, are from rougher runs with fewer k-points, on the structure relaxed from parallel spins. With the full k-points, and relaxed only where that promised a gain, this state lies 1.6 meV per Pu below parallel spins. Relaxing this order promised next to no gain, so its structure is the one to which the parallel start relaxed. The list leaves out further states, from −0.4 up."]}}